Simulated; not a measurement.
{"formula": "TiMoB4", "space_group": "Immm", "property": "Bader charges", "method": {"name": "r²SCAN, with Bader's analysis of the density", "program": "our DFT code", "known_error": "In our tests on over 100 crystals, our DFT code's and VASP's mean charges of an element differed by 0.01 e in the median, and by about 0.3 e at most, in perchlorates, where our DFT code's match a calculation with all the electrons."}, "notes": ["A Bader charge is not an oxidation state: in a salt it's usually smaller, and in an alloy it also counts how the atoms share the space.", "Our own script averages the atoms' charges, and gives any maximum of the density on a bond between two like atoms of a non-metal or metalloid to those atoms.", "Electrons between the atoms, as in an electride, count as an atom's unless the density has a maximum there."], "values": {"mean_charges_e": {"Ti": 1.54, "Mo": 0.99, "B": -0.63}, "mean_basin_volumes_Å3": {"Ti": 8.1, "Mo": 11.9, "B": 7.9}}, "structure": {"cell": {"a": 3.043, "b": 5.263, "c": 6.423}, "sites": [["Ti", "2a", 0, 0, 0], ["Mo", "2c", 0.5, 0.5, 0], ["B", "8l", 0, 0.334, 0.253]], "relaxed_in": "r²SCAN", "starting_structure": "a calculated one from the Alexandria database"}, "ground_state": {"method": "r²SCAN", "program": "our DFT code", "energy_above_hull_meV_per_atom": 42, "magnetic_order": "none"}, "run_times": {"this_property": ["Our DFT code, r²SCAN single point with Bader charges (6 atoms, 1,728 k-points): 12 s on 4 vCPUs (AMD EPYC)."]}}